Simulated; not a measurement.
{"formula": "RbBaFeH6", "space_group": "F-43m", "property": "Bader charges", "method": {"name": "r²SCAN, with Bader's analysis of the density", "program": "our DFT code", "known_error": "In our tests on over 100 crystals, our DFT code's and VASP's mean charges of an element differed by 0.01 e in the median, and by about 0.3 e at most, in perchlorates, where our DFT code's match a calculation with all the electrons."}, "notes": ["A Bader charge is not an oxidation state: in a salt it's usually smaller, and in an alloy it also counts how the atoms share the space.", "Our own script averages the atoms' charges, and gives any maximum of the density on a bond between two like atoms of a non-metal or metalloid to those atoms.", "The remaining notes are on the crystal's structure and ground state.", "r²SCAN can choose the wrong magnetic order, or give one to a crystal that really has none.", "r²SCAN puts the magnetic metals Cr, Fe and Co too low in energy beside many of their compounds, so this crystal's energy above the hull may be too high."], "caution": "The crystal's structure or ground state is in some doubt; see the notes after the results.", "values": {"mean_charges_e": {"Rb": 0.78, "Ba": 1.52, "Fe": 0.7, "H": -0.5}, "mean_basin_volumes_Å3": {"Rb": 25.0, "Ba": 28.2, "Fe": 11.1, "H": 10.7}}, "structure": {"cell": {"a": 8.03}, "sites": [["Rb", "4a", 0, 0, 0], ["Ba", "4b", 0.5, 0.5, 0.5], ["Fe", "4c", 0.25, 0.25, 0.25], ["H", "24g", 0.0503, 0.25, 0.25]], "relaxed_in": "r²SCAN", "starting_structure": "a calculated one, made by putting other elements into a structure from the Materials Project or the Crystallography Open Database and relaxing it with the learned potential PET-OMat"}, "ground_state": {"method": "r²SCAN", "program": "our DFT code", "energy_above_hull_meV_per_atom": 2, "magnetic_order": "ferromagnetic", "kind_of_order_is_decided_in_this_method": false}, "notes_on_the_results": {"notes": ["The remaining notes are on the crystal's structure and ground state.", "The magnetic order is undecided, since the lowest states are too close to rank with confidence.", "The gap depends on the order: in r²SCAN and on the same k-points, another state, with opposed spins and no net moment, has a gap that is 0.09 eV wider.", "A distortion to a lower symmetry strains the crystal by up to 0.3% and shifts atoms by up to 0.05 Å, which is averaged out in the structure that is given.", "Without a U, the gap in r²SCAN of a compound with moments on an open d shell can be several times too narrow."]}, "run_times": {"this_property": ["Our DFT code, r²SCAN single point with Bader charges (18 atoms, 196 k-points, spin-polarised): 3.6 min on 4 vCPUs (Intel Xeon)."]}}